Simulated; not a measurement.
{"formula": "La4Ti3O12", "space_group": "P-1", "property": "relaxed structure and formation energy", "method": {"name": "r²SCAN", "program": "dft", "known_error": "On oxides and halides in our tests, it missed measured formation enthalpies by 0.07 eV per atom and volumes by 1% on average. Its competing phases and elements may have used any of our builds. Put on one zero, their energies agreed within 0.13 meV per atom in nine of ten, but about one magnetic run in fifty ended in another state."}, "notes": ["A learned potential took the relaxation's first steps, and DFT finished it. No distortion of lower symmetry was looked for, except any that an order of spins or orbitals brings, so the crystal may be unstable against one.", "The hull is built from a list of measured and predicted phases of these elements, in the same method. Most of those were relaxed by a learned potential and then loosely by DFT, which in a few left the potential's cell as it was.", "In our tests the cohesive energies of 22 transition metals missed by 0.4 eV per atom on average, and a compound carries its elements' errors in proportion.", "A label such as La1 counts that element's sites, in the structure's order.", "The formation energy is relative to double hcp La, ω-Ti (lower in r²SCAN than its usual form) and O₂ molecules.", "The relaxed crystal is itself among the listed phases, one from the Materials Project.", "The gap in r²SCAN is typically 20 to 30% too narrow, by our tests."], "structure": {"cell": {"a": 5.537, "b": 5.646, "c": 7.913, "alpha": 91.42, "beta": 90.72, "gamma": 90.51}, "sites": [["La", "2i", 0.0113, 0.5392, 0.2678], ["La", "2i", 0.4891, 0.069, 0.2729], ["Ti", "1a", 0, 0, 0], ["Ti", "1b", 0, 0, 0.5], ["Ti", "1e", 0.5, 0.5, 0], ["O", "2i", 0.0777, 0.0104, 0.7569], ["O", "2i", 0.176, 0.2864, 0.4653], ["O", "2i", 0.2194, 0.2765, 0.0457], ["O", "2i", 0.2731, 0.7849, 0.0469], ["O", "2i", 0.2837, 0.8242, 0.4575], ["O", "2i", 0.412, 0.5158, 0.7732]], "relaxed_in": "r²SCAN", "before_relaxation": {"source": "a calculated one from the Materials Project", "space_group": "P-1", "cell": {"a": 5.576, "b": 5.712, "c": 7.971, "alpha": 91.23, "beta": 90.69, "gamma": 90.52}, "sites": [["La", "2i", 0.0106, 0.542, 0.2686], ["La", "2i", 0.487, 0.0717, 0.2739], ["Ti", "1a", 0, 0, 0], ["Ti", "1b", 0, 0, 0.5], ["Ti", "1e", 0.5, 0.5, 0], ["O", "2i", 0.0832, 0.015, 0.757], ["O", "2i", 0.1771, 0.2855, 0.4611], ["O", "2i", 0.2156, 0.2805, 0.0483], ["O", "2i", 0.2767, 0.7887, 0.05], ["O", "2i", 0.2832, 0.823, 0.4561], ["O", "2i", 0.4071, 0.5209, 0.7738]]}}, "values": {"formation_energy_eV_per_atom": -3.572, "energy_above_hull_meV_per_atom": 84, "cohesive_energy_eV_per_atom": 6.93, "band_gap_eV": 2.3, "gap_is_direct": false, "least_direct_gap_eV": 2.34, "density_g_per_cm3": 5.99, "volume_Å3_per_atom": 13.01, "magnetic_order": "none", "dimensions_of_bonding": 3, "is_polar": false, "nearest_neighbours_Å": {"Ti–O": 1.86, "La–O": 2.33}, "neighbours": {"La1": "8 O at 2.33 to 2.99 Å [2 more O at 3.14 to 3.23 Å]", "La2": "8 O (7 at 2.33 to 2.64 and 1 at 3.00 Å) [1 more O at 3.17 Å]", "Ti1 and Ti3": "6 O at 1.86 to 2.08 Å [TiO₆ octahedron, uneven bonds]", "Ti2": "6 O (2 at 1.89, 2 at 1.91 and 2 at 2.07 Å) [TiO₆ octahedron]", "O1": "2 Ti at 1.98 and 2.07 Å (155° apart) and 2 La at 2.46 and 2.61 Å", "O2 and O5": "1 Ti at 1.89 to 1.91 Å and 3 La at 2.33 to 2.63 Å", "O3": "2 Ti at 1.99 and 2.03 Å (156° apart) and 3 La (1 at 2.56, 1 at 2.63 and 1 at 2.99 Å)", "O4": "2 Ti at 1.98 and 2.08 Å (156° apart) and 3 La (1 at 2.64, 1 at 2.69 and 1 at 3.00 Å)", "O6": "1 Ti at 1.86 Å and 2 La at 2.38 and 2.44 Å"}, "shortest_distances_of_other_pairs_Å": {"La–Ti": 3.15, "La–La": 3.7, "Ti–Ti": 3.94}, "lowest_mixture_of_other_formulas": [{"formula": "La2Ti2O7", "space_group": "P2_1", "share_of_atoms": 0.579, "formation_energy_eV_per_atom": -3.639, "structure_is_from": "the Materials Project"}, {"formula": "La2TiO5", "space_group": "Pnma", "share_of_atoms": 0.421, "formation_energy_eV_per_atom": -3.678, "structure_is_from": "the Materials Project"}], "energy_above_that_mixture_meV_per_atom": 84}, "measured": ["Measured on La4Ti3O12 (R-3): band gap 3.95 eV (powder, diffuse reflectance onset).", "Measured on La4Ti3O12 (R-3): optical gap 3.9 eV (at an unstated temperature, from a diffuse-reflectance Tauc plot, on a powder).", "Measured on La4Ti3O12 (R-3): volume 12.33 Å³/atom (diffraction)."], "notes_on_the_results": {"notes": ["Through its 8 O, La1 shares faces with 2 Ti, edges with 4 La and 2 Ti, and corners with 6 La and 2 Ti. Through its 8 O, La2 shares a face with 1 Ti, edges with 4 La and 4 Ti, and corners with 6 La and 1 Ti. Through its 6 O, Ti1 shares faces with 2 La, edges with 4 La, and corners with 2 La and 6 Ti (Ti–O–Ti 155 to 156°). Through its 6 O, Ti2 shares faces with 2 La, edges with 4 La, and corners with 2 La and 2 Ti (Ti–O–Ti 155°). Through its 6 O, Ti3 shares faces with 2 La, edges with 4 La, and corners with 2 La and 4 Ti (Ti–O–Ti 156°).", "Another structure of this formula, a measured one (COD 1526720) in space group R-3, lies 75 meV per atom below the crystal. That structure has a formation energy of −3.647 eV per atom and 12.3 Å³ per atom, and is listed with 19 atoms in its primitive cell. On its own mesh of k-points, that structure's gap is 3.4 eV in r²SCAN.", "No moments survive from a start with parallel spins.", "The band gap is indirect, from the zone-boundary point k = (0.5, 0, −0.5) to Γ. The least direct gap lies at Γ. Here k is in the reciprocal axes of the conventional cell."]}, "run_times": {"relaxation_and_ground_state": ["The learned potential PET-MAD, first guess at the structure, which DFT may not use (19 atoms): 13 s on 4 vCPUs (AMD EPYC).", "r²SCAN single point, 2 runs (19 atoms): 7 s (36 k-points, spin-polarised) and 13 s (150 k-points) on 16 vCPUs (AMD EPYC).", "r²SCAN relaxation (19 atoms, 36 k-points, 6 steps): 8 s on 16 vCPUs (AMD EPYC).", "r²SCAN single point with band energies, 2 runs (19 atoms, 36 k-points): 11 s (bands at 76 k-points) and 17 s (bands at 143 k-points) on 16 vCPUs (AMD EPYC).", "Together these used 16 vCPU-minutes."]}}